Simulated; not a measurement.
{"formula": "TiFeIr4Zn2", "space_group": "P4/mmm", "property": "relaxed structure and formation energy", "method": {"name": "r²SCAN", "program": "our DFT code", "known_error": "On magnetic metals in our tests, it missed measured formation enthalpies by 0.08 eV per atom and volumes by 2% on average. Its competing phases and elements may have used any of our builds. Put on one zero, their energies agreed within 0.13 meV per atom in nine of ten, but about one magnetic run in fifty ended in another state."}, "notes": ["A learned potential took the relaxation's first steps, and DFT finished it. No distortion of lower symmetry was looked for, except any that an order of spins or orbitals brings, so the crystal may be unstable against one.", "The values with spin–orbit coupling rest on a further run, with no atom moved and the spins started along c. All the others leave it out. In our tests on six compounds, our DFT code and VASP differed by 0.01 eV per atom on average in the coupling's effect on the formation energy.", "The hull is built from a list of measured and predicted phases of these elements, in the same method. Most of those were relaxed by a learned potential and then loosely by DFT, which in a few left the potential's cell as it was.", "In our tests the cohesive energies of 22 transition metals missed by 0.4 eV per atom on average, and a compound carries its elements' errors in proportion.", "The states at the Fermi level are averaged over about 0.1 eV.", "A label such as Zn1 counts that element's sites, in the structure's order.", "Our list of phases has no other structure of this formula, so none was compared.", "r²SCAN puts the magnetic metals Cr, Fe and Co too low in energy beside many of their compounds, so one that has been made can seem unstable, most of all where that element is among its competing phases. In our tests, the formation energies of CoSb, Co₂P, Zr₂Co, HfCo₂, FeGe, FeSi and Cr₃Si lay about 0.1 to 0.2 eV per atom above measured ones, but those of Pt's alloys with Cr or Fe (CrPt₃, FePt, FePt₃ and Fe₃Pt) lay about as far below.", "r²SCAN can give a metal moments that are too large, or that the real one lacks, and can choose the wrong order."], "structure": {"cell": {"a": 4.266, "c": 6.045}, "sites": [["Ti", "1a", 0, 0, 0], ["Fe", "1d", 0.5, 0.5, 0.5], ["Ir", "4i", 0, 0.5, 0.2541], ["Zn", "1b", 0, 0, 0.5], ["Zn", "1c", 0.5, 0.5, 0]], "relaxed_in": "r²SCAN", "before_relaxation": {"source": "a calculated one from the Open Quantum Materials Database", "space_group": "P4/mmm", "cell": {"a": 4.295, "c": 6.079}, "sites": [["Ti", "1a", 0, 0, 0], ["Fe", "1d", 0.5, 0.5, 0.5], ["Ir", "4i", 0, 0.5, 0.2529], ["Zn", "1b", 0, 0, 0.5], ["Zn", "1c", 0.5, 0.5, 0]]}}, "values": {"formation_energy_eV_per_atom": -0.526, "energy_above_hull_meV_per_atom": 0, "cohesive_energy_eV_per_atom": 5.62, "band_gap_eV": 0.0, "states_at_fermi_level_per_eV_per_atom": 0.18, "unenhanced_sommerfeld_coefficient_mJ_per_K2_per_mol_of_atoms": 0.41, "density_g_per_cm3": 15.15, "volume_Å3_per_atom": 13.75, "magnetic_order": "ferromagnetic", "kind_of_order_is_decided_in_this_method": true, "net_moment_μB_per_formula_unit": 4.27, "formation_energy_with_spin_orbit_eV_per_atom": -0.506, "band_gap_with_spin_orbit_eV": 0.0, "states_at_fermi_level_with_spin_orbit_per_eV_per_atom": 0.2, "dimensions_of_bonding": 3, "is_polar": false, "nearest_neighbours_Å": {"Fe–Ir": 2.6, "Ir–Zn": 2.6, "Ti–Ir": 2.63}, "neighbours": {"Ti": "8 Ir at 2.63 Å and 6 Zn at 3.02 Å", "Fe": "8 Ir at 2.60 Å and 6 Zn at 3.02 Å", "Ir": "2 Fe at 2.60 Å, 4 Zn (2 at 2.60 and 2 at 2.63 Å), 2 Ti at 2.63 Å and 6 Ir (1 at 2.97, 4 at 3.02 and 1 at 3.07 Å)", "Zn1": "8 Ir at 2.60 Å, 4 Fe at 3.02 Å and 2 Ti at 3.02 Å", "Zn2": "8 Ir at 2.63 Å, 4 Ti at 3.02 Å and 2 Fe at 3.02 Å"}, "lowest_mixture_of_other_formulas": [{"formula": "TiIr2Zn", "space_group": "Fm-3m", "share_of_atoms": 0.308, "formation_energy_eV_per_atom": -0.801, "structure_is_from": "the Materials Project"}, {"formula": "FeIr", "space_group": "Pm-3m", "share_of_atoms": 0.25, "formation_energy_eV_per_atom": -0.2, "structure_is_by_analogy": true}, {"formula": "Ir4Zn9", "space_group": "I4/mmm", "share_of_atoms": 0.25, "formation_energy_eV_per_atom": -0.305, "structure_is_from": "our own calculations"}, {"formula": "TiIr3", "space_group": "Pm-3m", "share_of_atoms": 0.192, "formation_energy_eV_per_atom": -0.782, "structure_is_from": "the Materials Project"}], "energy_above_that_mixture_meV_per_atom": -3}, "notes_on_the_results": {"notes": ["The formation energy is relative to ω-Ti (lower in r²SCAN than its usual form), ferromagnetic bcc Fe, fcc Ir and hcp Zn.", "Its electrons could fill whole bands, but these overlap the next by at least 1.79 eV."]}, "run_times": {"relaxation_and_ground_state": ["The learned potential PET-OMat, first guess at the structure, which DFT may not use (8 atoms): 7 s on 4 vCPUs (AMD EPYC).", "Our DFT code, r²SCAN single point, 10 runs: from 8 s (8 atoms, 392 k-points, light settings) to 25 s (16 atoms, 196 k-points, spin-polarised, light settings) on 4 vCPUs (AMD EPYC), summing to 2.8 min.", "Our DFT code, r²SCAN single point, 5 runs (spin-polarised): from 13 s (16 atoms, 250 k-points, light settings) to 46 s (32 atoms, 196 k-points) on 16 vCPUs (AMD EPYC), summing to 1.9 min.", "Our DFT code, r²SCAN relaxation, 2 runs (spin-polarised): 12 s (8 atoms, 360 k-points, 5 steps) and 48 s (32 atoms, 98 k-points, 4 steps) on 16 vCPUs (AMD EPYC).", "Our DFT code, r²SCAN single point with band energies (8 atoms, 768 k-points, bands at 193 k-points, spin-polarised): 7 s on 16 vCPUs (AMD EPYC).", "Our DFT code, r²SCAN single point with density of states (8 atoms, 245 k-points, 1,960-point k-mesh for the density of states, spin-polarised): 9 s on 16 vCPUs (AMD EPYC).", "Our DFT code, r²SCAN+SOC single point with density of states (8 atoms, 245 k-points, 1,960-point k-mesh for the density of states): 26 s on 16 vCPUs (AMD EPYC).", "Together these used 69 vCPU-minutes."]}}